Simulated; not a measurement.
{"formula": "ZrAl3", "space_group": "Pm-3m", "property": "relaxed structure and formation energy", "method": {"name": "r²SCAN", "program": "dft", "known_error": "On alloys and other crystals with few anions or none in our tests, it missed measured formation enthalpies by 0.05 eV per atom and volumes by 1.5% on average. Its competing phases and elements may have used one too. Put on one zero, their energies agreed within 0.13 meV per atom in nine of ten, but about one magnetic run in fifty ended in another state."}, "notes": ["A learned potential took the relaxation's first steps, and DFT finished it. No distortion of lower symmetry was looked for, except any that an order of spins or orbitals brings, so the crystal may be unstable against one.", "The hull is built from a list of measured and predicted phases of these elements, in the same method. Most of those were relaxed by a learned potential and then loosely by DFT, which in a few left the potential's cell as it was.", "In our tests the cohesive energies of 22 transition metals missed by 0.4 eV per atom on average, and a compound carries its elements' errors in proportion.", "The states at the Fermi level are averaged over about 0.1 eV.", "The formation energy is relative to ω-Zr (lower in r²SCAN than its usual form) and fcc Al.", "A real form can lie above another if it is made at high pressure or temperature. DFT can also misrank two forms, as r²SCAN puts rutile above anatase, and hcp Co above bcc."], "values": {"formation_energy_eV_per_atom": -0.502, "energy_above_hull_meV_per_atom": 24, "cohesive_energy_eV_per_atom": 4.62, "band_gap_eV": 0.0, "states_at_fermi_level_per_eV_per_atom": 0.42, "unenhanced_sommerfeld_coefficient_mJ_per_K2_per_mol_of_atoms": 0.99, "density_g_per_cm3": 4.19, "volume_Å3_per_atom": 17.05, "magnetic_order": "none", "dimensions_of_bonding": 3, "is_polar": false, "nearest_neighbours_Å": {"Zr–Al": 2.89}, "neighbours": {"Zr": "12 Al at 2.89 Å [cuboctahedron]", "Al": "4 Zr at 2.89 Å and 8 Al at 2.89 Å [cuboctahedron]"}, "lowest_mixture_of_other_formulas": [{"formula": "ZrAl2", "space_group": "P6_3/mmc", "share_of_atoms": 0.75, "formation_energy_eV_per_atom": -0.607, "structure_is_from": "the Materials Project"}, {"formula": "Al", "share_of_atoms": 0.25}], "energy_above_that_mixture_meV_per_atom": -47}, "measured": ["Measured on ZrAl3 (tetragonal, I4/mmm): Sommerfeld coefficient 0.675 mJ/(K²·mol of atoms).", "Measured on ZrAl3 (tetragonal, I4/mmm): band gap 0 eV (a metal, no gap).", "Measured on ZrAl3 (I4/mmm): density 4.098 g/cm³ (X-ray density).", "Measured on Al3Zr (tetragonal, I4/mmm): density 4.1 g/cm³.", "Measured on Al3Zr (D023 tetragonal (tI16), I4/mmm): formation enthalpy -206.4 kJ/mol, or -0.5348 eV/atom (298 K, solution calorimetry in liquid Al).", "Measured on ZrAl3 (I4/mmm): volume 17.34 Å³/atom (diffraction).", "Measured on ZrAl3 (I4/mmm): volume 17.28 Å³/atom (diffraction)."], "structure": {"cell": {"a": 4.086}, "sites": [["Zr", "1a", 0, 0, 0], ["Al", "3c", 0, 0.5, 0.5]], "relaxed_in": "r²SCAN", "before_relaxation": {"source": "a calculated one from the Materials Project", "space_group": "Pm-3m", "cell": {"a": 4.082}, "sites": [["Zr", "1a", 0, 0, 0], ["Al", "3c", 0, 0.5, 0.5]]}}, "notes_on_the_results": {"notes": ["The crystal lies 24 meV per atom above another structure of this formula, a measured one (COD 2100751) in space group I4/mmm. That structure has a formation energy of −0.525 eV per atom and 17.2 Å³ per atom, and is listed with 8 atoms in its primitive cell. On its own mesh of k-points, that structure's gap is zero in r²SCAN.", "The relaxed crystal is itself among the listed phases, one from the Materials Project, and the Materials Project or the COD lists a sample in its space group.", "No lower state came from starting with parallel or opposed spins."]}, "run_times": {"relaxation_and_ground_state": ["r²SCAN single point, 8 runs: from 3 s (4 atoms, 500 k-points, light settings) to 10 s (4 atoms, 500 k-points, spin-polarised, light settings) on 4 vCPUs, summing to 41 s.", "r²SCAN relaxation, 2 runs (4 atoms): 4 s (9×9×9 k-mesh, 5 steps) and 13 s (3,456 k-points, 4 steps) on 4 vCPUs (Intel Xeon).", "r²SCAN single point with band energies (4 atoms, 686 k-points, bands at 140 k-points): 7 s on 4 vCPUs (Intel Xeon Platinum 8488C).", "Together these used 4.3 vCPU-minutes."]}}